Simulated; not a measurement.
{"formula": "Li2ZnSnSe4", "space_group": "Pc", "property": "the gap and the moments in a hybrid functional", "method": {"name": "a hybrid functional, starting from the crystal as relaxed in r²SCAN", "program": "dft", "settings": {"hybrid": "PBE0"}, "run_in": "PBE0", "as_run": ["The DFT code calculated the crystal as relaxed in r²SCAN, with no atom moved, in PBE0, which has 25% exact exchange at every range, with the rest of exchange and correlation from PBE."], "in_general": "Bands and any moments are made self-consistent in the hybrid from the ground state's magnetic order, with atoms held and without spin–orbit coupling. The less a crystal screens, the more exact exchange it needs. In our tests against 125 nonmagnetic solids' measured gaps, HSE06 was mostly nearer where PBE0 gave under 5 eV, which averaged 0.5 too wide. PBE0 was nearer above. Beyond 6.5 eV both fell short. The DFT code gives the levels and the moments, and our own scripts find the band edges among them."}, "notes": ["The DFT code calculated the crystal as relaxed in r²SCAN, with no atom moved, in PBE0, which has 25% exact exchange at every range, with the rest of exchange and correlation from PBE."], "values": {"band_gap_by_PBE0_in_eV": 3.23}, "structure": {"cell": {"a": 6.732, "b": 7.068, "c": 10.738, "beta": 128.78}, "sites": [["Li", "2a", 0, 0.1598, 0], ["Li", "2a", 0.2534, 0.335, 0.755], ["Zn", "2a", 0.7475, 0.3249, 0.2509], ["Sn", "2a", 0.4995, 0.1729, 0.5028], ["Se", "2a", 0.1166, 0.1822, 0.4982], ["Se", "2a", 0.382, 0.3277, 0.2515], ["Se", "2a", 0.6275, 0.1673, 0.0086], ["Se", "2a", 0.8689, 0.3455, 0.7507]], "relaxed_in": "r²SCAN", "starting_structure": "a measured one from the Crystallography Open Database"}, "notes_on_the_results": {"notes": ["Band gap (PBE0): 3.23 eV, direct, at Γ. r²SCAN's own gap is 2.07 eV, and direct."]}, "run_times": {"this_calculation": ["PBE0 single point with band energies (16 atoms, 36 k-points, bands at 7 k-points): 94 s on 16 vCPUs (AMD EPYC)."]}}